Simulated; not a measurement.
{"formula": "NiMnP2O7", "space_group": "C2", "property": "effective masses", "method": {"name": "r²SCAN+U without spin–orbit coupling or phonons, as the bare bands' conductivity masses, averaged over each edge's carriers at 300 K", "program": "The DFT code and BoltzTraP2 26.3.1"}, "notes": ["A carrier's mass is the harmonic mean over directions.", "The distance to the next band is the least at one k-point, among the states within 0.1 eV of the edge.", "The moments are held in their order, which a real crystal may have lost at 300 K. Another order, even of nearly the same energy, can halve or double a heavy mass.", "Values are capped at 50 mₑ. A heavier mass is only rough, and the interpolation's noise can make it far too light.", "These masses can depend strongly on the U, and with the same U two codes differed by a quarter in one of our tests. Real carriers in such a crystal may hop as small polarons, which are left out.", "The remaining notes are on the crystal's structure and ground state.", "In our tests on oxides, the gap in r²SCAN with a U missed measured ones by 0.5 eV on average, and was about as often too wide as too narrow.", "r²SCAN+U can choose the wrong magnetic order, or give one to a crystal that really has none."], "caution": "Some of these results are doubtful; see the notes after them.", "values": {"electron_mass_mₑ": 12, "electron_masses_by_direction_mₑ": {"at 31° from a": 4.3, "along b": "over 50", "at 31° from the normal to the ab plane": "over 50"}, "electron_density_of_states_mass_mₑ": 19, "effective_density_of_conduction_states_at_300_K_per_cm3": 2e+21, "distance_to_the_next_conduction_band_of_its_spin_eV": 0.04, "hole_mass_mₑ": 16, "hole_masses_by_direction_mₑ": {"along b": 9.2, "at 31° from the normal to the bc plane": 14, "at 31° from c": "over 50"}, "hole_density_of_states_mass_mₑ": 15, "effective_density_of_valence_states_at_300_K_per_cm3": 1.4e+21, "distance_to_the_next_valence_band_of_its_spin_eV": 0.59}, "structure": {"cell": {"a": 6.536, "b": 8.378, "c": 4.507, "beta": 102.61}, "sites": [["Ni", "2a", 0, 0, 0], ["Mn", "2a", 0, 0.3781, 0], ["P", "4c", 0.2157, 0.6757, 0.4094], ["O", "2b", 0, 0.6331, 0.5], ["O", "4c", 0.1265, 0.1837, 0.2872], ["O", "4c", 0.2023, 0.8316, 0.2365], ["O", "4c", 0.2461, 0.5313, 0.2155]], "relaxed_in": "r²SCAN+U (U = 2.4 eV on Ni and 1.7 eV on Mn)", "starting_structure": "a calculated one from the Materials Project"}, "ground_state": {"method": "r²SCAN+U", "program": "dft", "energy_above_hull_meV_per_atom": 0, "magnetic_order": "antiferromagnetic"}, "notes_on_the_results": {"notes": ["Electrons: 4.31 mₑ at 31° from a, 140 along b and 170 at 31° from the normal to the ab plane, with a harmonic mean of 12.2. Their density-of-states mass, with all bands and valleys, is 18.6 mₑ. At the edge's own wavevector, the next band of its spin lies 0.17 eV higher. Among the states within 0.1 eV of the edge, that vertical distance falls to about 0.04 eV.", "Holes: 9.18 mₑ along b, 14.1 at 31° from the normal to the bc plane and 98 at 31° from c, with a harmonic mean of 15.8. Their density-of-states mass, with all bands and valleys, is 14.7 mₑ. At the edge's own wavevector, the next band of its spin lies 0.90 eV lower. Among the states within 0.1 eV of the edge, that vertical distance falls to about 0.59 eV.", "The magnetic cell is twice as large as the crystal's primitive cell. That folds the bands, so the next band can be the same one, brought from another wavevector."], "on_the_method": {"known_error": "We have no test on magnets or on bands as narrow as its electrons' and holes', whose masses depend strongly on the functional and the U, and whose real carriers often hop as small polarons."}}, "run_times": {"this_property": ["r²SCAN+U single point with band energies, 5 runs (22 atoms, 162 k-points, spin-polarised): from 23 s (bands at 1 k-point) to 81 s (bands at 320 k-points) on 16 vCPUs (AMD EPYC), summing to 4.6 min.", "BoltzTraP2, band interpolation and Boltzmann transport (22 atoms, 6 bands, 318 irreducible k-points): 4 s on 4 vCPUs (Intel Xeon).", "Together these used 73 vCPU-minutes."]}}